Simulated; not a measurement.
{"formula": "Cs2PdBi2", "space_group": "Cmcm", "property": "large polarons", "method": {"name": "r²SCAN+rVV10, by Fröhlich's model and Feynman's solution of it, from the band masses, the Born charges and the vibrations at Γ, with the response to a field in r²SCAN", "program": "dft", "known_error": "In our tests on six simple semiconductors and halides, the electrons' coupling lay within 20% of the value that follows from measurements in five (listed by Devreese, arXiv:cond-mat/0004497) and was half of it in CuCl (whose measured phonon we took from memory), and holes, edges of d or f bands and compounds of Pb, Bi or Po weren't tested."}, "notes": ["Spin–orbit coupling is left out. Where an edge is made of the levels of Bi, other than s levels, it can change that carrier's mass severalfold, and the other values change with the mass.", "Masses are in electron masses, at the polar phonons' energy from each band edge, and α is the Fröhlich coupling. The model leaves out short-range forces, which can trap a carrier whatever its α.", "Here k is in the reciprocal vectors of the cell that is given."], "caution": "Some of these results are doubtful; see the notes after them.", "values": {"electron_frohlich_coupling": null, "electron_polaron_binding_meV": null, "electron_polaron_mass_m_e": null, "hole_frohlich_coupling": null, "hole_polaron_binding_meV": null, "hole_polaron_mass_m_e": null, "mean_longitudinal_polar_phonon_meV": null}, "structure": {"cell": {"a": 7.584, "b": 15.172, "c": 6.929}, "sites": [["Cs", "4c", 0, 0.1933, 0.25], ["Cs", "4c", 0, 0.6081, 0.25], ["Pd", "4a", 0, 0, 0], ["Bi", "8g", 0.195, 0.8986, 0.25]], "relaxed_in": "r²SCAN+rVV10", "starting_structure": "a calculated one from the Materials Project"}, "ground_state": {"method": "r²SCAN+rVV10", "program": "dft", "energy_above_hull_meV_per_atom": 0, "magnetic_order": "none"}, "notes_on_the_results": {"notes": ["A polar vibration is so soft that the coupling depends on small errors in the forces. The lowest polar one lies at 28 cm⁻¹, and its kinetic energy is 60% Bi, 23% Pd and 17% Cs. Adding (2.5 meV)² to the square of each vibration's energy changes the coupling by more than our limit of 8%.", "ε∞ is 9.24 and ε₀ is 13.6, and 1/ε∞ − 1/ε₀, as a mean over directions, is 0.0348. The longitudinal polar modes that screen most lie between 4 and 14 meV. One mean stands for them only roughly. Of all this, only ε∞ counts as a value.", "Electrons, at a point near k = (0.48, 0, 0): the conductivity mass is 0.25, and α uses ⟨√m⟩² = 0.40. Summed over the polar modes, α is 0.89, and with a mean phonon of 8 meV the length √(ħ/2mω) is 34.5 Å. The polaron is bound by 7.3 meV, and its mass is 0.33. With the band's anisotropy, the coupling is taken to add to the polaron's mass as α = 1.47 would in a round band. By direction and band, the masses run from about 0.097 to 2.5 or more, so one mass stands for them only roughly. Another valley at a point near k = (0.53, 0, 0.32), 0.07 eV further from the gap, is left out. None of these numbers for the electrons counts as a value, since they rest on that soft vibration.", "Holes, at the zone-boundary point k = (0, 0, 0.5): the conductivity mass is 2.0, and α uses ⟨√m⟩² = 1.9, over 2 bands. Summed over the polar modes, α is 1.99, and with a mean phonon of 8 meV the length √(ħ/2mω) is 16.0 Å. The polaron is bound by 16.4 meV, and its mass is 4.3. With the band's anisotropy, the coupling is taken to add to the polaron's mass as α = 3.48 would in a round band. The bands' mixing, which is left out, would make the polaron heavier. By direction and band, the masses run from about 0.49 to 20 or more, so one mass stands for them only roughly. None of these numbers for the holes counts as a value, since they rest on that soft vibration, and since in r²SCAN+rVV10 another valley at a point near k = (0.5, 0.5, 0.4), or a flat stretch of the band, lies within 0.05 eV of their edge, and the model leaves that out.", "With so narrow a calculated gap, ε∞ and a light band's mass can be far off, and the polarons' values with them.", "The remaining notes are on the crystal's structure and ground state.", "Spin–orbit coupling narrows the gap in r²SCAN+rVV10 little, if at all. In our tests on such compounds of Pb, Bi or Po, that gap was typically 20 to 30% narrower than HSE06's, which may itself be too wide."]}, "run_times": {"this_property": ["r²SCAN+rVV10 finite-difference Γ-point phonons with their ground state (10 atoms, 72 k-points): 74 s on 16 vCPUs (AMD EPYC).", "r²SCAN DFPT permittivity and Born charges with their ground state (10 atoms, 72 k-points, 270-point k-mesh for the density and further k-points of its own for the field's response): 94 s on 16 vCPUs (AMD EPYC).", "r²SCAN+rVV10 single point with band energies, 5 runs (10 atoms, 72 k-points): from 8 s (bands at 23 k-points) to 17 s (bands at 98 k-points) on 16 vCPUs (AMD EPYC), summing to 56 s.", "r²SCAN+rVV10 single point with band energies, 3 runs (10 atoms, 72 k-points): from 17 s (bands at 10 k-points) to 22 s (bands at 17 k-points) on 4 vCPUs (AMD EPYC), summing to 59 s.", "Together these used 64 vCPU-minutes."]}}